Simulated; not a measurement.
{"series": "The resistivity of Nb in place of an atom in conductors for wiring (those whose own defects typically add over 60 µΩ·cm per at.%)", "what_changes": "the conductor, and the site in a compound", "about": "These values are gathered from the members' own records, and the series may have further members that aren't given here. A pair of members is compared in the methods that have both. The methods disagree on it if two put it in opposite orders, each by more than any stated margin, and it's otherwise too close to tell if one is within that margin. Signs are counted likewise. A percentage is null where the mean size is within the margin. Agreement between methods doesn't show that they're right.", "quantities": [{"quantity": "the added resistivity in the dilute limit, in µΩ·cm per at.%, as a mean over directions", "methods_and_checks": ["The cold residual resistivity of a lone relaxed defect, by plane-wave PAW DFT, with no spin–orbit coupling. This method passed its lab check on elemental metals. The main method differed from the measured residual resistivities of 67 solutes and vacancies, in 12 elemental metals, by 30% on average, where our limit for passing is 35%. The 6 vacancies were off by a factor of 1.6 on average (5 too high), and the 12 solutes in cobalt by a factor of 1.6 on average (11 too low). The worst was a magnetic solute, too low by a factor of 4.9 in r²SCAN, but within a quarter in three other functionals. The main method differed from 6 less certain values, among them Ru's only two, by a factor of 2.3 on average. We found no measurement for Rh, Ir or a compound."], "members": [{"member": "CoSi: Nb on the Co site", "r²SCAN": 1850.0, "PBEsol": 2940.0, "RPBE": 2910.0}, {"member": "CoSi: Nb on the Si site", "note": "Its final runs have a smearing of 0.03 eV, in place of our usual 0.1, unless this note says otherwise. Defects add very much in this crystal, as they do in semimetals. The value is only the slope at vanishing concentration, with the pure, cold crystal's Fermi level. A whole at.% would shift and blur the bands, and may add far less, as it may at room temperature. In r²SCAN, PBEsol, RPBE and LAK the program warns that the defect's disturbance fills the supercell.", "r²SCAN": 92.1, "PBEsol": 79.9, "RPBE": 80.7, "LAK": 105.0}, {"member": "MoSi2: Nb on the Mo site", "note": "Defects add very much in this crystal, as they do in semimetals. The value is only the slope at vanishing concentration, with the pure, cold crystal's Fermi level. A whole at.% would shift and blur the bands, and may add far less, as it may at room temperature. The small cell's value is 33% higher, so the large one's may not have converged. In r²SCAN, PBEsol, RPBE and LAK the program warns that the defect's disturbance fills the supercell.", "r²SCAN": 24.0, "PBEsol": 20.0, "RPBE": 21.6, "LAK": 28.9}, {"member": "MoSi2: Nb on the Si site", "note": "Defects add very much in this crystal, as they do in semimetals. The value is only the slope at vanishing concentration, with the pure, cold crystal's Fermi level. A whole at.% would shift and blur the bands, and may add far less, as it may at room temperature. The small cell's value is 20% higher, so the large one's may not have converged. In r²SCAN, PBEsol, RPBE and LAK the program warns that the defect's disturbance fills the supercell.", "r²SCAN": 32.8, "PBEsol": 30.0, "RPBE": 30.5, "LAK": 36.9}], "agreement": {"margin": 0.1, "PBEsol against r²SCAN": {"on_each_member's_sign": {"agree": 4, "disagree": 0}, "on_each_pair's_order": {"agree": 6, "disagree": 0}, "mean_difference": 268.0, "mean_absolute_difference_as_percent_of_the_mean_size": 55.5, "mean_absolute_difference_in_changes_between_members_as_percent_of_their_mean_size": 59.7}, "RPBE against r²SCAN": {"on_each_member's_sign": {"agree": 4, "disagree": 0}, "on_each_pair's_order": {"agree": 6, "disagree": 0}, "mean_difference": 261.0, "mean_absolute_difference_as_percent_of_the_mean_size": 53.8, "mean_absolute_difference_in_changes_between_members_as_percent_of_their_mean_size": 58.0}, "LAK against r²SCAN": {"on_each_member's_sign": {"agree": 3, "disagree": 0}, "on_each_pair's_order": {"agree": 3, "disagree": 0}, "mean_difference": 7.3, "mean_absolute_difference_as_percent_of_the_mean_size": 14.7, "mean_absolute_difference_in_changes_between_members_as_percent_of_their_mean_size": 12.9}}}]}